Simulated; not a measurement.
{"material": "amorphous HfAl₂O₅", "defect": "Al vacancy", "method": "These results are calculated by density functional theory, in the hybrid HSE06 unless a key names another functional. The film is modelled by 6 periodic cells, with no surface, which were chosen from 8 for a low energy and a wide gap. First the learned potential PET-MAD-S 1.6 quenched them from the melt at about 70 K/ps, with springs to keep hot anions from pairing. r²SCAN then aged each by keeping whichever of over 100 local disturbances lowered it, and r²SCAN+rVV10 relaxed it to zero stress. Plain r²SCAN then relaxed its atoms once more. Each site is a random Al atom of a cell. The film only relaxes about the defect, and isn't melted or annealed with it. The search can move the defect by a bond or more, and to another place at each charge. Our plane-wave PAW DFT code relaxed each charge at fixed volume and spin, first in r²SCAN (500 eV) from distorted starts and from the neighbouring charges' structures, and then in HSE06 (450 eV) from the best of those, at the k-point (¼, ¼, ¼), with Γ too for the band edges. Spin–orbit coupling and zero-point motion are left out. Charged cells have Kumagai and Oba's correction, and vertical levels that of Gake et al., both in our own code, with the film's dielectric constants from perturbation theory in r²SCAN, at Γ in one to three of its cells. A carrier that is trapped away from the defect gets a point charge of its own, even in a neutral cell. Where such a neutral has one pair and no spin, the defect's point charge is shifted by the dipole of the ions' moves. With a distant carrier the correction is rough, and can be off by more than the error stated below.", "known_error": "In our tests, mostly on vacancies, H and main-group guests in oxides and nitrides, a site's thermodynamic level in HSE06 moved by 0.05 eV in VASP at the same structures (root mean square), by 0.2 in a cell four times as large, and by 0.2 with 60% more starts, which moved a mean of six sites by 0.1. Most hardly moved, and a few by 1 eV or more. Those starts moved HSE06's vertical levels by 0.4 eV, and formation energies in both HSE06 and r²SCAN by 0.2, apart from two sites in Si₃N₄. Where we compared them, HSE06's gaps of such cells lay from about 1.5 eV under measured ones (SiO₂ and AlN) to about 1 over (Nb₂O₅), so whether a level near an edge is in a real film's gap isn't settled.", "check_against_measurements": "In HSE06, eleven vertical levels in amorphous oxides were 0.9 eV from measured absorption, photoemission and detrapping energies (root mean square), which misses our bar of 0.6, though an absorption also has the attraction that these leave out. The error in a change was 1.2 eV, against 2.1 for predicting none. HSE06's thermodynamic levels in two silicate glasses failed against redox potentials in melts: under 80% of pairs were in order, and changes were worse than predicting none. A melt compensates each charge and these cells don't, and the errors follow the defect's charge, by about 1 eV for each unit.", "definitions": "A level is the Fermi level at which two relaxed charges are equal in energy, whatever barrier lies between them. A vertical level keeps the atoms of its first charge, and has no attraction between electron and hole. Each method's edges are its own highest filled and lowest empty levels of the same cell with nothing added. They can be tail states, and they and the film's own traps can lie on the miscoordinated atoms that a fast quench leaves. U is the level at which a charge gains an electron less that at which it loses one. It is given only at sites where every carrier is on or beside the defect, so its mean needn't be the difference of the mean levels. A carrier counts as spread if under about half of it lies in a sphere of 15 atoms' volume. So small a cell can't hold a shallow, hydrogen-like state. A state with no unpaired electron is spin-restricted. Each method has its own state of each charge, which is the lowest that it found before any correction, except that one with a spread carrier has to be 0.7 eV lower to count, and one with a carrier trapped elsewhere 0.5 eV. Charges that weren't tried can be lower, as the film itself can trap further carriers. A bond is any contact within 0.45 Å of the covalent radii's sum that no third atom bridges at over 80°. But two cations, or two anions, that have two N or O neighbours in common count as bonded only if they share a filled orbital near the gap. Formation energies have the Fermi level at the method's own valence edge, and exchange atoms with fcc Al. They leave out what the glass itself gained, where undoing the defect shows a gain. An atom's spin or share is that in its Voronoi cell. Where a state lists contacts between the film's cations, two that have an N or O neighbour in common appear only if they share a filled orbital near the gap. A real bond can be missing from that list.", "charges_tried": ["−1", "−2", "−3"], "site": "2 of 6", "place_angstrom": [2.24, 4.52, 8.93], "bonds_of_the_Al_that_was_there_in_r2scan": "O at 1.72, O at 1.74, O at 1.75, O at 1.82 Å", "the_host_cells_atoms_by_number_of_bonds_in_r2scan": {"Al": {"4": 13, "5": 8, "6": 7}, "Hf": {"6": 6, "7": 7, "8": 1}, "O": {"2": 2, "3": 49, "4": 19}}, "structure_before_relaxing_made_from_the_r2scan_host": {"lattice_angstrom": [[10.732, -0.236, -0.228], [-0.23, 10.615, 0.02], [-0.227, 0.023, 10.949]], "positions_angstrom": {"Al1": [4.7, 9.43, 9.65], "Al2": [2.92, 1.14, 8.83], "Al3": [5.49, 3.4, 0.52], "Al4": [5.31, 6.59, 3.25], "Al5": [5.73, 9.26, 7.14], "Al6": [6.22, 8.2, 0.74], "Al7": [2.58, 7.55, 4.81], "Al8": [5.25, 9.54, 4.17], "Al9": [9.05, 7.23, 0.06], "Al10": [7.95, 2.32, 3.15], "Al11": [4.5, 2.11, 3.25], "Al12": [7.86, 7.38, 3.32], "Al13": [5.04, 6.18, 6.59], "Al14": [5.91, 1.43, 9.15], "Al15": [9.43, 2.27, 7.7], "Al16": [-0.6, 1.37, 5.15], "Al17": [4.65, 0.27, 1.13], "Al18": [2.67, 4.89, 3.55], "Al19": [5.08, 3.78, 8.22], "Al20": [10.55, 3.86, 3.59], "Al21": [0.62, 2.43, 10.45], "Al22": [8.09, 4.91, 1.52], "Al23": [1.06, 1.83, 2.57], "Al24": [8.66, 4.99, 9.36], "Al25": [5.43, 4.01, 4.84], "Al26": [6.66, 6.83, 8.88], "Al27": [0.74, 5.28, 6.14], "Hf28": [8.53, -0.19, 9.1], "Hf29": [0.55, 10.45, 7.16], "Hf30": [2.9, 3.01, 6.3], "Hf31": [6.69, 1.67, 5.87], "Hf32": [3.79, 6.57, 0.07], "Hf33": [2.6, 7.97, 8.03], "Hf34": [10.46, 7.96, 4.89], "Hf35": [9.47, 9.7, 1.72], "Hf36": [1.23, 9.52, 10.48], "Hf37": [2.37, 10.08, 3.18], "Hf38": [0.43, 5.35, 0.76], "Hf39": [8.85, 2.06, 0.38], "Hf40": [9.8, 7.6, 8.19], "Hf41": [8.47, 5.2, 6.17], "O42": [7.37, 1.32, 10.04], "O43": [5.61, 3.12, 9.79], "O44": [8.56, 1.0, 2.12], "O45": [9.34, 3.96, -0.15], "O46": [6.26, 10.12, 8.63], "O47": [1.96, 6.53, 0.77], "O48": [9.52, 6.05, 1.44], "O49": [4.96, 7.33, 1.59], "O50": [9.13, 8.64, 3.42], "O51": [10.24, 9.81, 8.72], "O52": [1.07, 6.51, 4.94], "O53": [5.51, 7.72, 10.0], "O54": [2.69, 1.59, 3.19], "O55": [4.2, 3.96, 3.42], "O56": [10.38, 6.22, 6.79], "O57": [1.9, 4.11, 4.96], "O58": [4.45, 4.78, 0.48], "O59": [4.18, 9.16, 7.9], "O60": [0.35, -0.11, 5.1], "O61": [10.02, 4.21, 5.24], "O62": [8.95, 3.92, 7.9], "O63": [4.89, 0.15, 2.99], "O64": [1.16, 4.1, 10.24], "O65": [5.64, 5.45, 8.22], "O66": [8.44, 1.53, 4.71], "O67": [5.61, 9.82, 0.44], "O68": [3.46, 6.46, 3.61], "O69": [-0.24, 8.7, 0.62], "O70": [7.01, 5.95, 2.56], "O71": [1.09, 4.65, 2.64], "O72": [3.33, 3.12, 8.55], "O73": [2.4, 1.25, 7.08], "O74": [1.44, 8.68, 6.45], "O75": [8.18, 8.29, 9.41], "O76": [8.15, 6.2, 7.97], "O77": [7.16, 3.35, 1.19], "O78": [6.3, 2.51, 3.73], "O79": [7.91, 8.2, 1.21], "O80": [7.03, 3.76, 5.82], "O81": [9.57, 8.8, 6.56], "O82": [0.73, 0.12, 2.37], "O83": [0.29, 2.5, 1.15], "O84": [4.73, 2.02, 1.36], "O85": [9.45, 0.06, -0.01], "O86": [5.92, 10.25, 5.67], "O87": [3.42, 6.95, 6.39], "O88": [2.99, 6.09, 9.05], "O89": [5.65, 2.14, 7.56], "O90": [9.93, 6.18, 9.88], "O91": [-0.16, 1.77, 6.82], "O92": [1.49, 4.33, 7.38], "O93": [4.53, 2.18, 5.2], "O94": [6.24, 8.18, 3.67], "O95": [9.89, 1.83, 9.33], "O96": [4.4, 0.63, 9.7], "O97": [8.98, 3.76, 2.75], "O98": [2.82, 10.04, 1.22], "O99": [1.99, 10.06, 8.61], "O100": [8.11, 1.12, 7.39], "O101": [6.15, 7.59, 7.14], "O102": [7.46, 5.95, 10.43], "O103": [1.76, 1.18, 10.21], "O104": [3.13, 8.56, 10.18], "O105": [1.31, 8.53, 3.74], "O106": [0.9, 7.92, 9.18], "O107": [0.13, 2.37, 3.92], "O108": [3.63, 9.02, 4.52], "O109": [5.69, 5.81, 4.9], "O110": [8.69, 6.62, 4.74], "O111": [4.43, 4.34, 6.48]}}, "gap_in_hse06_ev": 5.89, "gap_in_r2scan_ev": 4.81, "levels": [{"charges": "−1/−2", "above_valence_edge_in_hse06_ev": 2.34, "below_conduction_edge_in_hse06_ev": 3.54, "above_valence_edge_in_r2scan_ev": 1.36}, {"charges": "−2/−3", "above_valence_edge_in_hse06_ev": 1.88, "below_conduction_edge_in_hse06_ev": 4.0, "above_valence_edge_in_r2scan_ev": 1.1}, {"charges": "−1/−3", "above_valence_edge_in_hse06_ev": 2.11, "below_conduction_edge_in_hse06_ev": 3.77, "above_valence_edge_in_r2scan_ev": 1.23}], "vertical_levels": [{"from_charge": "−2", "to_charge": "−3", "above_valence_edge_in_hse06_ev": 4.16, "below_conduction_edge_in_hse06_ev": 1.73}], "u_by_charge_in_hse06_ev": {"−2": -0.46}, "states_in_hse06": [{"charge": "−1", "unpaired_electrons": 0, "carriers": "on or beside the defect", "lowest_of_the_charges_tried_at_fermi_levels": "below 2.11 eV", "formation_energy_in_r2scan_ev": 11.52, "correction_included_in_hse06_ev": 0.3, "Al_atoms_that_moved_over_1.2_angstrom_and_may_have_moved_the_defect": 1, "new_bonds_between_anions": ["O56–O92 at 1.46 Å"], "other_minima": [{"uncorrected_energy_over_this_in_hse06_ev": 0.79, "unpaired_electrons": 2}], "unpaired_electrons_tried_in_either_method": [0, 2], "starts": {"HSE06": 3, "r²SCAN": 31}, "largest_force_ev_per_angstrom": 0.024, "relaxed_positions_of_atoms_that_moved_over_0.15_angstrom": {"Al2": [2.82, 1.27, 8.88], "Al14": [5.73, 1.64, 9.08], "Al18": [2.76, 4.8, 3.75], "Al19": [4.27, 4.51, 9.18], "Al21": [0.57, 2.54, 10.54], "Al25": [5.69, 4.15, 4.68], "Al27": [1.04, 5.17, 6.01], "Hf28": [8.37, -0.17, 9.1], "Hf30": [3.53, 2.73, 6.45], "Hf33": [2.56, 7.77, 8.04], "Hf40": [9.73, 7.72, 8.31], "O42": [7.22, 1.41, 9.95], "O43": [5.46, 3.22, 9.75], "O47": [1.95, 6.69, 0.9], "O56": [10.47, 6.24, 6.93], "O57": [2.2, 4.04, 5.35], "O58": [4.49, 4.8, 0.15], "O61": [10.21, 4.21, 5.3], "O64": [1.08, 4.17, 10.55], "O71": [1.17, 4.58, 2.81], "O80": [7.21, 3.75, 5.76], "O83": [0.14, 2.37, 1.22], "O85": [9.2, 0.01, 0.0], "O88": [3.19, 6.06, 9.1], "O89": [5.36, 1.83, 7.39], "O92": [0.98, 5.86, 7.63], "O93": [4.58, 1.73, 5.06], "O109": [5.88, 5.93, 4.83], "O111": [4.68, 4.33, 6.17]}}, {"charge": "−2", "unpaired_electrons": 1, "carriers": "on or beside the defect", "formation_energy_in_r2scan_ev": 12.88, "correction_included_in_hse06_ev": 0.79, "Al_atoms_that_moved_over_1.2_angstrom_and_may_have_moved_the_defect": 1, "atoms_with_most_spin": [{"atom": "O92", "spin": 0.74, "from_where_the_vacancy_was_made_angstrom": 1.8, "bonds": "Al at 1.74, Hf at 2.12 Å"}, {"atom": "O57", "spin": 0.23, "from_where_the_vacancy_was_made_angstrom": 3.8, "bonds": "Al at 1.81, Al at 2.04, Hf at 2.13 Å"}], "other_minima": [{"uncorrected_energy_over_this_in_hse06_ev": -0.2, "unpaired_electrons": 1, "carriers": "some trapped elsewhere in the film"}, {"uncorrected_energy_over_this_in_hse06_ev": 0.87, "unpaired_electrons": 1}], "unpaired_electrons_tried_in_either_method": [1], "starts": {"HSE06": 4, "r²SCAN": 22}, "largest_force_ev_per_angstrom": 0.027, "relaxed_positions_of_atoms_that_moved_over_0.15_angstrom": {"Al14": [5.78, 1.67, 9.12], "Al19": [4.31, 4.52, 9.17], "Hf30": [3.16, 3.0, 6.54], "O43": [5.57, 3.27, 9.76], "O46": [6.32, 9.93, 8.62], "O47": [1.94, 6.66, 0.87], "O57": [1.96, 4.03, 5.11], "O58": [4.48, 4.79, 0.11], "O64": [1.09, 4.15, 10.48], "O83": [0.19, 2.36, 1.17], "O85": [9.27, 0.01, -0.02], "O88": [3.18, 6.11, 9.05], "O89": [5.42, 1.7, 7.45], "O92": [1.68, 4.35, 7.23], "O109": [5.84, 5.84, 4.86], "O111": [4.47, 4.45, 6.27]}}, {"charge": "−3", "unpaired_electrons": 0, "lowest_of_the_charges_tried_at_fermi_levels": "above 2.11 eV", "formation_energy_in_r2scan_ev": 13.97, "correction_included_in_hse06_ev": 1.51, "Al_atoms_that_moved_over_1.2_angstrom_and_may_have_moved_the_defect": 1, "unpaired_electrons_tried_in_either_method": [0], "starts": {"HSE06": 2, "r²SCAN": 15}, "largest_force_ev_per_angstrom": 0.022, "relaxed_positions_of_atoms_that_moved_over_0.15_angstrom": {"Al14": [5.85, 1.63, 9.11], "Al15": [10.37, 2.82, 7.71], "Al19": [4.36, 4.49, 9.14], "Al21": [0.84, 2.57, 10.58], "Hf28": [8.52, -0.17, 8.92], "Hf30": [2.95, 3.08, 6.55], "Hf31": [6.77, 1.58, 5.96], "Hf38": [0.51, 5.48, 0.79], "O42": [7.45, 1.45, 9.79], "O44": [8.49, 1.01, 1.98], "O46": [6.33, 9.92, 8.71], "O47": [1.96, 6.77, 0.88], "O49": [4.94, 7.17, 1.57], "O57": [1.95, 4.17, 5.11], "O58": [4.52, 4.79, 0.08], "O64": [1.29, 4.22, 10.69], "O66": [8.42, 1.47, 4.57], "O88": [3.2, 6.11, 9.02], "O89": [5.52, 1.63, 7.45], "O92": [1.08, 3.98, 7.43], "O93": [4.39, 2.28, 5.15], "O95": [10.2, 2.07, 9.3], "O100": [8.11, 0.79, 7.2], "O111": [4.36, 4.47, 6.39]}}]}